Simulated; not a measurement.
{"material": "WIr on α-Ga₂O₃(11-20)", "family": "contacts to zinc oxide and gallium oxide", "design": {"semiconductor": "alpha-Ga2O3", "face": "(11-20)", "contact": "WIr"}, "name": "WIr on α-Ga₂O₃(11-20)", "semiconductor": "alpha-Ga2O3", "semiconductor_face": "(11-20)", "contact": "WIr", "contact_structure": "relaxed from COD 1523681", "contact_space_group": "Pmma", "spin": "none, so any magnetic order is left out", "terminating_element": null, "segregated_element": null, "method": "Periodic cells of alternating semiconductor and contact, each with two interfaces and its own orientation of the contact, which takes the strain. The learned potential PET-MAD chose each cell's endings and arrangement. Our DFT code then relaxed all but the semiconductor's middle in r²SCAN (PAW, 480 eV). A barrier joins r²SCAN's Fermi level to the bulk's HSE06 band edges through the electrostatic potential in that middle, with spin–orbit coupling in the valence edge. It and the interface energy are means of the cell's two interfaces. The interface energy is against the bulk semiconductor and the strained contact, whose strain energy is the learned potential's, at the chemical potentials given, which are in the middle of any range that is left free, and against the pure element for any added atoms. That with no reservoir has each cell at the potentials that favour it least, of those that the two crystals allow. A relaxation has settled once its forces are under 0.12 eV/Å and the next step promises under 0.03 eV, or once they are under 0.35 eV/Å and two steps have gained under 0.03 eV.", "check_against_measurements": {"summary": "This method failed its comparison with measurements on such contacts. Against published electron barriers of 28 contacts on ZnO and β-Ga₂O₃, it was 0.57 eV off (root mean square), and 0.28 eV too low on average. The difference between two contacts was 0.75 eV off, which is worse than the 0.25 eV of predicting none, as it makes barriers vary with the metal far more than measured ones do. Compounds and interface energies are unchecked. That comparison came before the search was made to favour stoichiometric faces, and a rerun of most of its cases was still worse than predicting none. The calculated gaps of ZnO and β-Ga₂O₃ are only 2.50 and 4.19 eV, against a measured 3.35 (as quoted in Allen's thesis, University of Canterbury, 2008) and 4.88 (as quoted by Mock et al., Physical Review B 96, 245205, 2017), so hole barriers are probably too low. So these values are this method's, and aren't known to be a real contact's.", "properties": {}}, "notes": ["with one cell, the barrier is that of the arrangement found, and another search could give a different one", "every interface is clean and at 0 K; the search lets the outer 3 to 4 Å of each crystal mix, which for a reactive metal can take up most or all of the contact, as that may be only 11 Å thick", "the search is short and can miss the lowest arrangement, and the barriers have no image lowering or band bending", "the k-mesh is shifted to leave out the zone's centre, so states at a band's very edge aren't sampled; a negative barrier means that the Fermi level lies in the band, and its size is rough", "VASP supplied the band edges' small steps from the k-mesh to the true extrema, and the spin–orbit shift", "in choosing the cells, any more or less O than a stoichiometric face has was priced at whichever end of the semiconductor's range of chemical potentials favours it least"], "caution": "Some of these results are doubtful; see the notes after them.", "electron_barrier_eV": 0.82, "hole_barrier_eV": 3.81, "hse06_band_gap_eV": 4.62, "interface_energy_J_per_m2": 1.0, "interface_energy_with_no_reservoir_J_per_m2": 2.14, "values_are": "means over the cells", "cells_without_a_result": 0, "barrier_standard_error_eV": 0.73, "barrier_standard_error_is": "from the difference between a cell's two interfaces", "chemical_potentials_against_the_elements_eV": {"Ga": -2.59, "O": -1.72, "W": -0.3, "Ir": -0.3}, "cells": [{"contact_face": "(001)", "contact_strains_percent": [4.0, 0.6], "area_angstrom2": 38.7, "formula": "Ga34Ir18O54W17", "electron_barrier_eV": 0.82, "hole_barrier_eV": 3.81, "interface_energy_J_per_m2": 1.0, "rough_electron_barriers_at_the_semiconductors_upper_and_lower_faces_from_the_field_in_its_middle_eV": [0.09, 1.54], "k_mesh": [6, 4, 1], "largest_force_eV_per_angstrom": 0.064, "relaxation_settled": true, "thickest_mixed_layer_angstrom": 0.0, "contact_atoms": 35, "contact_atoms_over_3.6_angstrom_from_the_semiconductors": 22, "structure_from_the_learned_potential": {"lattice_angstrom": [[5.325, 0.0, 0.0], [0.659, 7.264, 0.0], [1.263, 0.527, 36.433]], "species": ["W", "W", "W", "Ir", "Ir", "Ir", "Ir", "Ir", "Ir", "W", "W", "Ga", "Ga", "O", "O", "O", "O", "O", "O", "Ga", "Ga", "Ga", "Ga", "O", "O", "O", "O", "O", "O", "Ga", "Ga", "Ga", "Ga", "O", "O", "O", "O", "O", "O", "Ga", "Ga", "Ga", "Ga", "O", "O", "O", "O", "O", "O", "Ga", "Ga", "Ga", "Ga", "O", "O", "O", "O", "O", "O", "Ga", "Ga", "Ga", "Ga", "O", "O", "O", "O", "O", "O", "Ga", "Ga", "Ga", "Ga", "O", "O", "O", "O", "O", "O", "Ga", "Ga", "Ga", "Ga", "O", "O", "O", "O", "O", "O", "Ga", "Ga", "Ga", "Ga", "O", "O", "O", "O", "O", "O", "W", "W", "W", "Ir", "Ir", "Ir", "Ir", "Ir", "Ir", "W", "W", "W", "W", "W", "W", "Ir", "Ir", "Ir", "Ir", "Ir", "Ir", "W", "W", "W"], "cartesian_positions_angstrom": [[3.544, 0.924, -15.433], [5.754, 5.701, -15.369], [2.036, 3.309, -15.362], [0.892, 0.888, -14.804], [3.122, 5.728, -14.753], [4.66, 3.309, -14.736], [5.018, 7.016, -13.141], [2.752, 2.047, -13.066], [1.245, 4.483, -13.046], [2.37, 6.908, -12.36], [5.401, 2.025, -12.31], [5.106, 5.587, -11.204], [2.482, 3.541, -10.935], [2.411, 6.72, -10.597], [5.331, 1.923, -10.538], [3.986, 4.429, -10.348], [2.728, 2.031, -9.704], [5.21, 6.586, -9.523], [1.277, 4.316, -9.508], [4.171, 1.121, -8.887], [1.692, 6.226, -8.79], [4.626, 4.676, -8.621], [1.332, 2.561, -8.601], [0.863, 0.733, -8.023], [4.794, 2.887, -7.996], [3.141, 5.493, -7.764], [5.81, 5.443, -7.225], [3.513, 0.73, -7.067], [2.125, 2.939, -6.935], [4.355, 6.255, -6.238], [1.618, 1.035, -6.24], [1.974, 4.706, -6.216], [4.007, 2.558, -6.228], [3.879, 4.351, -5.5], [2.446, 6.55, -5.488], [5.484, 1.806, -5.269], [2.825, 1.795, -4.728], [1.203, 4.349, -4.494], [5.113, 6.558, -4.512], [1.357, 2.582, -3.738], [4.298, 1.05, -3.738], [4.627, 4.682, -3.738], [1.687, 6.214, -3.738], [0.873, 0.713, -2.982], [4.781, 2.919, -2.982], [3.157, 5.448, -2.76], [5.819, 5.448, -2.225], [3.536, 0.713, -2.003], [2.119, 2.919, -2.003], [4.349, 6.214, -1.246], [1.965, 4.682, -1.246], [1.635, 1.05, -1.246], [4.019, 2.582, -1.246], [3.865, 4.345, -0.489], [2.449, 6.551, -0.489], [5.49, 1.816, -0.267], [2.827, 1.816, 0.267], [1.203, 4.345, 0.489], [5.111, 6.551, 0.489], [1.357, 2.582, 1.246], [4.298, 1.05, 1.246], [4.627, 4.682, 1.246], [1.687, 6.214, 1.246], [0.873, 0.713, 2.003], [4.781, 2.919, 2.003], [3.157, 5.448, 2.225], [0.494, 5.448, 2.76], [3.536, 0.713, 2.982], [2.119, 2.919, 2.982], [4.349, 6.214, 3.738], [1.965, 4.682, 3.738], [1.635, 1.05, 3.738], [4.019, 2.582, 3.738], [3.86, 4.344, 4.528], [2.452, 6.557, 4.52], [5.487, 1.81, 4.747], [2.825, 1.809, 5.286], [1.211, 4.364, 5.52], [5.096, 6.54, 5.517], [1.345, 2.574, 6.21], [1.681, 6.229, 6.22], [4.618, 4.704, 6.24], [4.28, 1.04, 6.246], [4.791, 2.937, 6.992], [0.842, 0.704, 7.018], [3.138, 5.465, 7.273], [5.782, 5.448, 7.832], [2.129, 2.884, 7.989], [3.512, 0.723, 8.037], [1.964, 4.662, 8.649], [4.069, 2.579, 8.683], [1.617, 1.072, 8.728], [4.333, 6.203, 8.839], [3.829, 4.309, 9.564], [2.481, 6.638, 9.605], [0.192, 1.854, 9.68], [3.05, 1.99, 10.444], [5.239, 6.754, 10.466], [1.47, 4.416, 10.495], [4.788, 1.35, 11.49], [1.667, 6.24, 11.495], [3.204, 3.819, 11.515], [2.11, 1.37, 12.29], [0.526, 3.792, 12.298], [4.317, 6.209, 12.3], [0.292, 0.207, 13.866], [2.493, 5.051, 13.866], [4.05, 2.622, 13.875], [2.942, 0.211, 14.608], [1.388, 2.626, 14.607], [5.153, 5.051, 14.608], [1.707, 6.252, 16.271], [3.258, 3.834, 16.267], [4.818, 1.41, 16.272], [0.6, 3.832, 16.964], [2.155, 1.41, 16.966], [4.37, 6.253, 16.966], [2.486, 5.043, 18.66], [4.032, 2.622, 18.649], [0.277, 0.202, 18.655], [5.148, 5.038, 19.354], [1.363, 2.65, 19.366], [2.939, 0.175, 19.366]]}, "structure_relaxed_in_r2scan": {"lattice_angstrom": [[5.325, 0.0, 0.0], [0.659, 7.264, 0.0], [1.182, 0.39, 36.378]], "species": ["W", "W", "W", "Ir", "Ir", "Ir", "Ir", "Ir", "Ir", "W", "W", "Ga", "Ga", "O", "O", "O", "O", "O", "O", "Ga", "Ga", "Ga", "Ga", "O", "O", "O", "O", "O", "O", "Ga", "Ga", "Ga", "Ga", "O", "O", "O", "O", "O", "O", "Ga", "Ga", "Ga", "Ga", "O", "O", "O", "O", "O", "O", "Ga", "Ga", "Ga", "Ga", "O", "O", "O", "O", "O", "O", "Ga", "Ga", "Ga", "Ga", "O", "O", "O", "O", "O", "O", "Ga", "Ga", "Ga", "Ga", "O", "O", "O", "O", "O", "O", "Ga", "Ga", "Ga", "Ga", "O", "O", "O", "O", "O", "O", "Ga", "Ga", "Ga", "Ga", "O", "O", "O", "O", "O", "O", "W", "W", "W", "Ir", "Ir", "Ir", "Ir", "Ir", "Ir", "W", "W", "W", "W", "W", "W", "Ir", "Ir", "Ir", "Ir", "Ir", "Ir", "W", "W", "W"], "cartesian_positions_angstrom": [[3.545, 0.99, -15.413], [5.768, 5.778, -15.345], [2.031, 3.369, -15.372], [0.904, 0.963, -14.759], [3.113, 5.807, -14.68], [4.688, 3.376, -14.678], [5.023, 7.11, -13.092], [2.733, 2.102, -13.033], [1.271, 4.481, -12.993], [2.362, 6.982, -12.341], [5.321, 2.07, -12.248], [5.064, 5.616, -11.228], [2.472, 3.554, -10.904], [2.414, 6.699, -10.579], [5.317, 1.94, -10.454], [3.995, 4.427, -10.341], [2.719, 2.046, -9.659], [5.202, 6.581, -9.495], [1.285, 4.324, -9.447], [4.166, 1.124, -8.903], [1.7, 6.229, -8.804], [4.645, 4.691, -8.623], [1.312, 2.56, -8.589], [0.868, 0.725, -7.995], [4.79, 2.9, -7.966], [3.146, 5.494, -7.739], [5.811, 5.45, -7.19], [3.518, 0.736, -7.046], [2.112, 2.934, -6.906], [4.356, 6.257, -6.241], [1.619, 1.034, -6.242], [1.974, 4.71, -6.221], [4.002, 2.558, -6.232], [3.87, 4.344, -5.474], [2.452, 6.556, -5.464], [5.482, 1.805, -5.248], [2.825, 1.796, -4.704], [1.205, 4.353, -4.479], [5.11, 6.556, -4.495], [1.357, 2.582, -3.738], [4.298, 1.05, -3.738], [4.627, 4.682, -3.738], [1.687, 6.214, -3.738], [0.873, 0.713, -2.982], [4.781, 2.919, -2.982], [3.157, 5.448, -2.76], [5.819, 5.448, -2.225], [3.536, 0.713, -2.003], [2.119, 2.919, -2.003], [4.349, 6.214, -1.246], [1.965, 4.682, -1.246], [1.635, 1.05, -1.246], [4.019, 2.582, -1.246], [3.865, 4.345, -0.489], [2.449, 6.551, -0.489], [5.49, 1.816, -0.267], [2.827, 1.816, 0.267], [1.203, 4.345, 0.489], [5.111, 6.551, 0.489], [1.357, 2.582, 1.246], [4.298, 1.05, 1.246], [4.627, 4.682, 1.246], [1.687, 6.214, 1.246], [0.873, 0.713, 2.003], [4.781, 2.919, 2.003], [3.157, 5.448, 2.225], [0.494, 5.448, 2.76], [3.536, 0.713, 2.982], [2.119, 2.919, 2.982], [4.349, 6.214, 3.738], [1.965, 4.682, 3.738], [1.635, 1.05, 3.738], [4.019, 2.582, 3.738], [3.863, 4.347, 4.507], [2.448, 6.553, 4.503], [5.489, 1.812, 4.721], [2.828, 1.812, 5.257], [1.206, 4.357, 5.487], [5.099, 6.547, 5.489], [1.349, 2.576, 6.215], [1.678, 6.227, 6.226], [4.622, 4.703, 6.239], [4.281, 1.041, 6.249], [4.791, 2.931, 6.968], [0.854, 0.712, 6.987], [3.141, 5.462, 7.231], [5.796, 5.447, 7.787], [2.134, 2.898, 7.957], [3.521, 0.717, 8.006], [1.982, 4.671, 8.653], [4.09, 2.58, 8.692], [1.638, 1.081, 8.715], [4.328, 6.187, 8.827], [3.85, 4.323, 9.514], [2.475, 6.636, 9.549], [0.215, 1.838, 9.649], [3.088, 2.02, 10.414], [5.209, 6.738, 10.425], [1.516, 4.419, 10.488], [4.801, 1.296, 11.474], [1.624, 6.263, 11.481], [3.218, 3.797, 11.53], [2.069, 1.333, 12.245], [0.472, 3.743, 12.235], [4.262, 6.167, 12.248], [0.212, 0.15, 13.829], [2.409, 4.994, 13.822], [3.982, 2.565, 13.838], [2.897, 0.167, 14.567], [1.335, 2.585, 14.562], [5.118, 5.004, 14.567], [1.644, 6.198, 16.244], [3.18, 3.772, 16.229], [4.747, 1.355, 16.245], [0.528, 3.778, 16.937], [2.088, 1.354, 16.94], [4.303, 6.191, 16.935], [2.421, 4.986, 18.636], [3.968, 2.568, 18.627], [0.212, 0.143, 18.632], [5.085, 4.989, 19.329], [1.299, 2.601, 19.338], [2.89, 0.114, 19.338]]}}], "notes_on_the_results": {"notes": ["at electron barriers under 0.27 eV the Fermi level is inside r²SCAN's own conduction band, whose electrons may hold the barrier up", "the search could add or remove atoms at the chemical potentials given, as if from a reservoir, and the interface energy includes what that gained; had the two crystals been their only source, with pure elements left over, the same cells would give 2.14 J/m², or less if those elements reacted in turn"]}, "run_times": ["structure search with the learned potential PET-MAD (123 atoms): 984 s on 16 vCPUs (AMD EPYC).", "r²SCAN relaxation in our DFT code (123 atoms): 302 s on 16 vCPUs (AMD EPYC).", "r²SCAN single point in our DFT code (123 atoms): 326 s on 16 vCPUs (AMD EPYC)."]}